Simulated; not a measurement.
{"series": "Knocking atoms off bare α-Al₂O₃(0001), then modified (O replaced by 2 Cl: 4 in the cell, or 2.9 per nm²), along the normal", "what_changes": "the kicked atoms", "about": "These values are gathered from the members' own records, and the series may have further members that aren't given here. A pair of members is compared in the methods that have both. The methods disagree on it if two put it in opposite orders, each by more than any stated margin, and it's otherwise too close to tell if one is within that margin. Signs are counted likewise. A percentage is null where the mean size is within the margin. Agreement between methods doesn't show that they're right.", "quantities": [{"quantity": "the least kick that takes it off, in eV", "methods_and_checks": ["Molecular dynamics in r²SCAN in VASP, on few k-points, with each threshold found to within 3%. Where surfaces are compared, each has one site, chosen for its few bonds to the host, and beside a foreign atom if any is. It needn't be the easiest site. A group's atoms all get the same velocity, and the threshold for a recoil of just one of them could be quite different. A sample was searched again in other functionals. Three thresholds in r²SCAN were checked against electron-beam damage. A threshold's largest part is the energy to free an atom, which was checked by 24 elements' cohesive energies, without zero-point or spin–orbit terms. In r²SCAN those are a mean of 0.36 eV (6%) off, and the differences between elements 0.51 eV (25%), of which 94% have the right sign. The three thresholds meet the marks that were set beforehand, and those differences miss theirs, of 20%. Neither check has a surface of this sort, so it's unchecked."], "members": [{"member": "AlCl from atom 130, with 4 bonds to Cl and O", "note": "AlCl₃ leaves. After a weaker kick it comes back while moving fast sideways, and might then bounce off. Its own record lists doubts.", "r²SCAN": 9.01}, {"member": "AlCl from atom 133, with 4 bonds to Al and O", "note": "A weaker kick tears the group apart, so this doesn't show how strongly its leading atom is held. Its own record lists doubts.", "r²SCAN": 21.9}, {"member": "Cl from atom 139, with 2 bonds to Al", "note": "Its own record lists doubts.", "r²SCAN": 7.69}]}, {"quantity": "the frozen removal energy, in eV", "methods_and_checks": ["In VASP, on few k-points. The energy to take the kicked atoms far away with every atom frozen, theirs and the slab's, as single points on the r²SCAN structure. The slab and the free atoms are each neutral, and each the lowest that a few starting spins led to. The other methods start from r²SCAN's electronic states, and only rVV10 has long-range dispersion. Nothing relaxes, so it's more than a desorption energy. It can't be measured."], "members": [{"member": "AlCl from atom 130, with 4 bonds to Cl and O", "note": "Its own record lists doubts.", "r²SCAN": 10.1, "r²SCAN+rVV10": 10.44, "PBEsol": 9.65, "RPBE": 8.28, "HSE06": 10.06}, {"member": "AlCl from atom 133, with 4 bonds to Al and O", "note": "Its own record lists doubts.", "r²SCAN": 11.98, "r²SCAN+rVV10": 12.28, "PBEsol": 11.8, "RPBE": 10.28, "HSE06": 11.64}, {"member": "Cl from atom 139, with 2 bonds to Al", "note": "Its own record lists doubts.", "r²SCAN": 5.68, "r²SCAN+rVV10": 5.79, "PBEsol": 5.8, "RPBE": 5.19, "HSE06": 5.61}], "agreement": {"margin": 0.1, "all methods": {"on_each_member's_sign": {"agree": 3, "disagree": 0}, "on_each_pair's_order": {"agree": 3, "disagree": 0}}, "r²SCAN+rVV10 against r²SCAN": {"on_each_member's_sign": {"agree": 3, "disagree": 0}, "on_each_pair's_order": {"agree": 3, "disagree": 0}, "mean_difference": 0.25, "mean_absolute_difference_as_percent_of_the_mean_size": 2.7, "mean_absolute_difference_in_changes_between_members_as_percent_of_their_mean_size": 3.7}, "PBEsol against r²SCAN": {"on_each_member's_sign": {"agree": 3, "disagree": 0}, "on_each_pair's_order": {"agree": 3, "disagree": 0}, "mean_difference": -0.17, "mean_absolute_difference_as_percent_of_the_mean_size": 2.7, "mean_absolute_difference_in_changes_between_members_as_percent_of_their_mean_size": 9.0}, "RPBE against r²SCAN": {"on_each_member's_sign": {"agree": 3, "disagree": 0}, "on_each_pair's_order": {"agree": 3, "disagree": 0}, "mean_difference": -1.34, "mean_absolute_difference_as_percent_of_the_mean_size": 14.4, "mean_absolute_difference_in_changes_between_members_as_percent_of_their_mean_size": 21.1}, "HSE06 against r²SCAN": {"on_each_member's_sign": {"agree": 3, "disagree": 0}, "on_each_pair's_order": {"agree": 3, "disagree": 0}, "mean_difference": -0.15, "mean_absolute_difference_as_percent_of_the_mean_size": 1.6, "mean_absolute_difference_in_changes_between_members_as_percent_of_their_mean_size": 4.8}}}]}